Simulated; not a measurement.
{"series": "Fluorite oxides with 4 Sc on cation sites and 2 W on cation sites, in a cell of 32 formula units, stress-free", "what_changes": "the host", "about": "These values are gathered from the members' own records, and the series may have further members that aren't given here. A pair of members is compared in the methods that have both. The methods disagree on it if two put it in opposite orders, each by more than any stated margin, and it's otherwise too close to tell if one is within that margin. Signs are counted likewise. A percentage is null where the mean size is within the margin. Agreement between methods doesn't show that they're right.", "quantities": [{"quantity": "the monoclinic (P2₁/c) phase's energy over the polar phase's, in meV per formula unit", "methods_and_checks": ["DFT, from structures that the learned potential PET-MAD proposed. Each semilocal functional has its own relaxations, and any other method is a single point on those of r²SCAN+rVV10. The nearest checks against measurements follow, for r²SCAN+rVV10. The tetragonal phase's energy over the monoclinic's at 0 K, against the heats of that change in hot HfO2 and ZrO2: 28% too high on 2 values (mark 30%); the change is 98% off. This missed our marks. Whether the dopants with which one lab found a high remanent polarisation (Y, La, Sr, Ba, Nd, Sm and Er) favour polar over monoclinic HfO2, at 6.25%, more than those with a low one (Al, Ga, In, Mg, Co and Ni): 42 of 42 pairs go the right way. This met our marks. The order within either group wasn't tested. Which way HfO2's phases move with more Y, Sr, Ba, Mg or Ce, against experiment: 5 of 6 go the right way. This met our marks. The wrong one is Mg's."], "members": [{"member": "Hf0.5Zr0.5O2", "r²SCAN+rVV10": -46.6, "PBEsol": -63.5, "LDA": -54.2, "HSE06": -69.3}, {"member": "HfO2", "r²SCAN+rVV10": -53.0, "r²SCAN": -67.5, "PBEsol": -68.8, "HSE06": -74.6}, {"member": "ZrO2", "r²SCAN+rVV10": -42.7, "r²SCAN": -55.8, "LDA": -50.5, "HSE06": -66.1}]}, {"quantity": "the tetragonal (P4₂/nmc) phase's energy over the polar phase's, in meV per formula unit", "methods_and_checks": ["DFT, from structures that the learned potential PET-MAD proposed. Each semilocal functional has its own relaxations, and any other method is a single point on those of r²SCAN+rVV10. The nearest checks against measurements follow, for r²SCAN+rVV10. The tetragonal phase's energy over the monoclinic's at 0 K, against the heats of that change in hot HfO2 and ZrO2: 28% too high on 2 values (mark 30%); the change is 98% off. This missed our marks. Whether the dopants with which one lab found a high remanent polarisation (Y, La, Sr, Ba, Nd, Sm and Er) favour polar over monoclinic HfO2, at 6.25%, more than those with a low one (Al, Ga, In, Mg, Co and Ni): 42 of 42 pairs go the right way. This met our marks. The order within either group wasn't tested. Which way HfO2's phases move with more Y, Sr, Ba, Mg or Ce, against experiment: 5 of 6 go the right way. This met our marks. The wrong one is Mg's."], "members": [{"member": "Hf0.5Zr0.5O2", "note": "Its own record lists a doubt. The cell that is listed as tetragonal is so only on average. It has distorted with the cell's own period, and only 65% of the Hf and Zr that could have eight bonds keep them. An undistorted tetragonal phase would lie higher. In r²SCAN, the tetragonal phase relaxed to a structure nearer to the polar phase.", "r²SCAN+rVV10": 15.0, "PBEsol": 14.7, "LDA": 10.8, "HSE06": 7.3}, {"member": "HfO2", "note": "Its own record lists a doubt. The cell that is listed as tetragonal is so only on average. It has distorted with the cell's own period, and only 38% of the Hf and Zr that could have eight bonds keep them. An undistorted tetragonal phase would lie higher.", "r²SCAN+rVV10": 29.6, "r²SCAN": 28.9, "PBEsol": 26.6, "LDA": 25.7, "HSE06": 20.6}, {"member": "ZrO2", "r²SCAN+rVV10": -2.6, "r²SCAN": -1.6, "PBEsol": -0.7, "LDA": -9.5, "HSE06": -3.1}], "agreement": {"margin": 2.0, "all methods": {"on_each_member's_sign": {"agree": 2, "disagree": 0, "too_close_to_tell": 1}, "on_each_pair's_order": {"agree": 3, "disagree": 0}}, "PBEsol against r²SCAN+rVV10": {"on_each_member's_sign": {"agree": 2, "disagree": 0, "too_close_to_tell": 1}, "on_each_pair's_order": {"agree": 3, "disagree": 0}, "mean_difference": -0.467, "mean_absolute_difference_as_percent_of_the_mean_size": 11.0, "mean_absolute_difference_in_changes_between_members_as_percent_of_their_mean_size": 15.2}, "LDA against r²SCAN+rVV10": {"on_each_member's_sign": {"agree": 3, "disagree": 0}, "on_each_pair's_order": {"agree": 3, "disagree": 0}, "mean_difference": -5.0, "mean_absolute_difference_as_percent_of_the_mean_size": 31.8, "mean_absolute_difference_in_changes_between_members_as_percent_of_their_mean_size": 9.3}, "HSE06 against r²SCAN+rVV10": {"on_each_member's_sign": {"agree": 3, "disagree": 0}, "on_each_pair's_order": {"agree": 3, "disagree": 0}, "mean_difference": -5.73, "mean_absolute_difference_as_percent_of_the_mean_size": 36.4, "mean_absolute_difference_in_changes_between_members_as_percent_of_their_mean_size": 26.4}, "r²SCAN against r²SCAN+rVV10": {"on_each_member's_sign": {"agree": 1, "disagree": 0, "too_close_to_tell": 1}, "on_each_pair's_order": {"agree": 1, "disagree": 0}, "mean_difference": 0.15, "mean_absolute_difference_as_percent_of_the_mean_size": 5.3, "mean_absolute_difference_in_changes_between_members_as_percent_of_their_mean_size": 5.3}}}, {"quantity": "the polar phase's gap, in eV", "methods_and_checks": ["DFT, from structures that the learned potential PET-MAD proposed. Each semilocal functional has its own relaxations, and any other method is a single point on those of r²SCAN+rVV10. The gap counts a defect's level. The nearest checks against measurements follow. The HSE06 gap, against a film of Hf0.5Zr0.5O2: 6% too high on 1 value (mark 10%). This met our marks."], "members": [{"member": "Hf0.5Zr0.5O2", "r²SCAN+rVV10": 2.72, "r²SCAN": 2.76, "PBEsol": 2.36, "LDA": 2.31, "HSE06": 3.74}, {"member": "HfO2", "r²SCAN+rVV10": 2.66, "r²SCAN": 2.69, "PBEsol": 2.3, "LDA": 2.26, "HSE06": 3.68}, {"member": "ZrO2", "r²SCAN+rVV10": 2.75, "r²SCAN": 2.79, "PBEsol": 2.38, "LDA": 2.34, "HSE06": 3.77}], "agreement": {"margin": 0.03, "all methods": {"on_each_member's_sign": {"agree": 3, "disagree": 0}, "on_each_pair's_order": {"agree": 2, "disagree": 0, "too_close_to_tell": 1}}, "r²SCAN against r²SCAN+rVV10": {"on_each_member's_sign": {"agree": 3, "disagree": 0}, "on_each_pair's_order": {"agree": 2, "disagree": 0, "too_close_to_tell": 1}, "mean_difference": 0.0367, "mean_absolute_difference_as_percent_of_the_mean_size": 1.4, "mean_absolute_difference_in_changes_between_members_as_percent_of_their_mean_size": 11.1}, "PBEsol against r²SCAN+rVV10": {"on_each_member's_sign": {"agree": 3, "disagree": 0}, "on_each_pair's_order": {"agree": 2, "disagree": 0, "too_close_to_tell": 1}, "mean_difference": -0.363, "mean_absolute_difference_as_percent_of_the_mean_size": 13.4, "mean_absolute_difference_in_changes_between_members_as_percent_of_their_mean_size": 11.1}, "LDA against r²SCAN+rVV10": {"on_each_member's_sign": {"agree": 3, "disagree": 0}, "on_each_pair's_order": {"agree": 2, "disagree": 0, "too_close_to_tell": 1}, "mean_difference": -0.407, "mean_absolute_difference_as_percent_of_the_mean_size": 15.0, "mean_absolute_difference_in_changes_between_members_as_percent_of_their_mean_size": 11.1}, "HSE06 against r²SCAN+rVV10": {"on_each_member's_sign": {"agree": 3, "disagree": 0}, "on_each_pair's_order": {"agree": 2, "disagree": 0, "too_close_to_tell": 1}, "mean_difference": 1.02, "mean_absolute_difference_as_percent_of_the_mean_size": 37.6, "mean_absolute_difference_in_changes_between_members_as_percent_of_their_mean_size": 0.0}}}, {"quantity": "the barrier to uniform reversal by the tetragonal structure, in meV per formula unit", "methods_and_checks": ["DFT, from structures that the learned potential PET-MAD proposed. Each semilocal functional has its own relaxations, and any other method is a single point on those of r²SCAN+rVV10. A barrier is its top over the starting state, so it leaves out the larger climb from any lower structure on the way. Barriers have no measured values. The nearest checks against measurements follow, for r²SCAN+rVV10. The steepest slope of a uniform reversal's energy against its polarisation, on the route where it's least, against the coercive fields along c of (111) HfO2 films with Ce, Y or Zr: 7.7 times as large on 5 values (mark 50%). This missed our marks. Films switch by nuclei and moving walls."], "members": [{"member": "Hf0.5Zr0.5O2", "r²SCAN+rVV10": 42.5, "r²SCAN": 36.9, "PBEsol": 42.8, "LDA": 43.8, "HSE06": 32.5}, {"member": "HfO2", "r²SCAN+rVV10": 51.9, "r²SCAN": 50.3, "PBEsol": 52.3, "LDA": 57.3, "HSE06": 40.5}, {"member": "ZrO2", "r²SCAN+rVV10": 24.6, "r²SCAN": 19.5, "PBEsol": 25.9, "LDA": 29.9, "HSE06": 17.3}], "agreement": {"margin": 2.0, "all methods": {"on_each_member's_sign": {"agree": 3, "disagree": 0}, "on_each_pair's_order": {"agree": 3, "disagree": 0}}, "r²SCAN against r²SCAN+rVV10": {"on_each_member's_sign": {"agree": 3, "disagree": 0}, "on_each_pair's_order": {"agree": 3, "disagree": 0}, "mean_difference": -4.1, "mean_absolute_difference_as_percent_of_the_mean_size": 10.3, "mean_absolute_difference_in_changes_between_members_as_percent_of_their_mean_size": 14.7}, "PBEsol against r²SCAN+rVV10": {"on_each_member's_sign": {"agree": 3, "disagree": 0}, "on_each_pair's_order": {"agree": 3, "disagree": 0}, "mean_difference": 0.667, "mean_absolute_difference_as_percent_of_the_mean_size": 1.7, "mean_absolute_difference_in_changes_between_members_as_percent_of_their_mean_size": 3.7}, "LDA against r²SCAN+rVV10": {"on_each_member's_sign": {"agree": 3, "disagree": 0}, "on_each_pair's_order": {"agree": 3, "disagree": 0}, "mean_difference": 4.0, "mean_absolute_difference_as_percent_of_the_mean_size": 10.1, "mean_absolute_difference_in_changes_between_members_as_percent_of_their_mean_size": 15.0}, "HSE06 against r²SCAN+rVV10": {"on_each_member's_sign": {"agree": 3, "disagree": 0}, "on_each_pair's_order": {"agree": 3, "disagree": 0}, "mean_difference": -9.57, "mean_absolute_difference_as_percent_of_the_mean_size": 24.1, "mean_absolute_difference_in_changes_between_members_as_percent_of_their_mean_size": 15.0}}}, {"quantity": "the barrier to uniform reversal across the cation planes, in meV per formula unit", "methods_and_checks": ["DFT, from structures that the learned potential PET-MAD proposed. Each semilocal functional has its own relaxations, and any other method is a single point on those of r²SCAN+rVV10. A barrier is its top over the starting state, so it leaves out the larger climb from any lower structure on the way. Barriers have no measured values. The nearest checks against measurements follow, for r²SCAN+rVV10. The steepest slope of a uniform reversal's energy against its polarisation, on the route where it's least, against the coercive fields along c of (111) HfO2 films with Ce, Y or Zr: 7.7 times as large on 5 values (mark 50%). This missed our marks. Films switch by nuclei and moving walls."], "members": [{"member": "Hf0.5Zr0.5O2", "r²SCAN+rVV10": 160.6, "r²SCAN": 174.3, "PBEsol": 161.1, "LDA": 151.5, "HSE06": 193.4}, {"member": "HfO2", "r²SCAN+rVV10": 171.8, "r²SCAN": 186.7, "PBEsol": 169.5, "LDA": 162.9, "HSE06": 202.5}, {"member": "ZrO2", "r²SCAN+rVV10": 143.6, "r²SCAN": 157.0, "PBEsol": 145.6, "LDA": 138.3, "HSE06": 177.9}], "agreement": {"margin": 2.0, "all methods": {"on_each_member's_sign": {"agree": 3, "disagree": 0}, "on_each_pair's_order": {"agree": 3, "disagree": 0}}, "r²SCAN against r²SCAN+rVV10": {"on_each_member's_sign": {"agree": 3, "disagree": 0}, "on_each_pair's_order": {"agree": 3, "disagree": 0}, "mean_difference": 14.0, "mean_absolute_difference_as_percent_of_the_mean_size": 8.8, "mean_absolute_difference_in_changes_between_members_as_percent_of_their_mean_size": 5.3}, "PBEsol against r²SCAN+rVV10": {"on_each_member's_sign": {"agree": 3, "disagree": 0}, "on_each_pair's_order": {"agree": 3, "disagree": 0}, "mean_difference": 0.0667, "mean_absolute_difference_as_percent_of_the_mean_size": 1.0, "mean_absolute_difference_in_changes_between_members_as_percent_of_their_mean_size": 15.2}, "LDA against r²SCAN+rVV10": {"on_each_member's_sign": {"agree": 3, "disagree": 0}, "on_each_pair's_order": {"agree": 3, "disagree": 0}, "mean_difference": -7.77, "mean_absolute_difference_as_percent_of_the_mean_size": 4.9, "mean_absolute_difference_in_changes_between_members_as_percent_of_their_mean_size": 13.5}, "HSE06 against r²SCAN+rVV10": {"on_each_member's_sign": {"agree": 3, "disagree": 0}, "on_each_pair's_order": {"agree": 3, "disagree": 0}, "mean_difference": 32.6, "mean_absolute_difference_as_percent_of_the_mean_size": 20.5, "mean_absolute_difference_in_changes_between_members_as_percent_of_their_mean_size": 12.8}}}, {"quantity": "the barrier on the lowest free path found, in meV per formula unit", "methods_and_checks": ["DFT, from structures that the learned potential PET-MAD proposed. Each semilocal functional has its own relaxations, and any other method is a single point on those of r²SCAN+rVV10. A barrier is its top over the starting state, so it leaves out the larger climb from any lower structure on the way. On a free path the rows of atoms needn't reverse in step, so its barrier depends on the cell's size. The main method is r²SCAN+rVV10. The other methods have only the saddle that is highest in the main one. Barriers have no measured values. The nearest checks against measurements follow, for r²SCAN+rVV10. The steepest slope of a uniform reversal's energy against its polarisation, on the route where it's least, against the coercive fields along c of (111) HfO2 films with Ce, Y or Zr: 7.7 times as large on 5 values (mark 50%). This missed our marks. Films switch by nuclei and moving walls."], "members": [{"member": "Hf0.5Zr0.5O2", "r²SCAN+rVV10": 28.4, "r²SCAN": 24.2, "PBEsol": 27.5, "LDA": 31.0, "HSE06": 20.4}, {"member": "HfO2", "r²SCAN+rVV10": 41.4, "PBEsol": 38.7, "LDA": 43.7}, {"member": "ZrO2", "note": "Its own record lists a doubt. On the free path HSE06 has only a point at the r²SCAN+rVV10 top, and is much lower there. Its own top may lie elsewhere on that path and be higher.", "r²SCAN+rVV10": 16.5, "r²SCAN": 12.2, "PBEsol": 17.6, "LDA": 18.2, "HSE06": 9.9}]}, {"quantity": "the polarisation that reverses by the tetragonal structure, in μC/cm²", "methods_and_checks": ["DFT, from structures that the learned potential PET-MAD proposed. Each semilocal functional has its own relaxations, and any other method is a single point on those of r²SCAN+rVV10. The nearest checks against measurements follow, for r²SCAN+rVV10. The polarisation by the tetragonal route, against spontaneous ones inferred from Y-doped HfO2 films: 12% off on 3 values (mark 20%). This met our marks. That polarisation, against √3 times the remanent one of (111) HfO2 films with Ce, Y or Zr: 2.1 times as large on 5 values (mark 20%); the changes are 46% off; 2 of 2 go the right way. This missed our marks. A remanent value counts only the part of a film that is polar and switches."], "members": [{"member": "Hf0.5Zr0.5O2", "r²SCAN+rVV10": 51.0, "r²SCAN": 48.1, "PBEsol": 51.5, "LDA": 54.7}, {"member": "HfO2", "r²SCAN+rVV10": 51.5, "r²SCAN": 48.7, "PBEsol": 51.8, "LDA": 55.1}, {"member": "ZrO2", "r²SCAN+rVV10": 50.5, "r²SCAN": 47.3, "PBEsol": 51.4, "LDA": 54.4}], "agreement": {"margin": 0.3, "all methods": {"on_each_member's_sign": {"agree": 3, "disagree": 0}, "on_each_pair's_order": {"agree": 1, "disagree": 0, "too_close_to_tell": 2}}, "r²SCAN against r²SCAN+rVV10": {"on_each_member's_sign": {"agree": 3, "disagree": 0}, "on_each_pair's_order": {"agree": 3, "disagree": 0}, "mean_difference": -2.97, "mean_absolute_difference_as_percent_of_the_mean_size": 5.8, "mean_absolute_difference_in_changes_between_members_as_percent_of_their_mean_size": 40.0}, "PBEsol against r²SCAN+rVV10": {"on_each_member's_sign": {"agree": 3, "disagree": 0}, "on_each_pair's_order": {"agree": 1, "disagree": 0, "too_close_to_tell": 2}, "mean_difference": 0.567, "mean_absolute_difference_as_percent_of_the_mean_size": 1.1, "mean_absolute_difference_in_changes_between_members_as_percent_of_their_mean_size": 60.0}, "LDA against r²SCAN+rVV10": {"on_each_member's_sign": {"agree": 3, "disagree": 0}, "on_each_pair's_order": {"agree": 2, "disagree": 0, "too_close_to_tell": 1}, "mean_difference": 3.73, "mean_absolute_difference_as_percent_of_the_mean_size": 7.3, "mean_absolute_difference_in_changes_between_members_as_percent_of_their_mean_size": 30.0}}}, {"quantity": "the polarisation that reverses across the cation planes, in μC/cm²", "methods_and_checks": ["DFT, from structures that the learned potential PET-MAD proposed. Each semilocal functional has its own relaxations, and any other method is a single point on those of r²SCAN+rVV10. The nearest checks against measurements follow, for r²SCAN+rVV10. The polarisation by the tetragonal route, against spontaneous ones inferred from Y-doped HfO2 films: 12% off on 3 values (mark 20%). This met our marks. That polarisation, against √3 times the remanent one of (111) HfO2 films with Ce, Y or Zr: 2.1 times as large on 5 values (mark 20%); the changes are 46% off; 2 of 2 go the right way. This missed our marks. A remanent value counts only the part of a film that is polar and switches."], "members": [{"member": "Hf0.5Zr0.5O2", "r²SCAN+rVV10": 70.9, "r²SCAN": 72.9, "PBEsol": 70.6, "LDA": 69.7}, {"member": "HfO2", "r²SCAN+rVV10": 71.0, "r²SCAN": 72.9, "PBEsol": 70.8, "LDA": 69.9}, {"member": "ZrO2", "r²SCAN+rVV10": 70.3, "r²SCAN": 72.5, "PBEsol": 70.0, "LDA": 69.2}], "agreement": {"margin": 0.3, "all methods": {"on_each_member's_sign": {"agree": 3, "disagree": 0}, "on_each_pair's_order": {"agree": 2, "disagree": 0, "too_close_to_tell": 1}}, "r²SCAN against r²SCAN+rVV10": {"on_each_member's_sign": {"agree": 3, "disagree": 0}, "on_each_pair's_order": {"agree": 2, "disagree": 0, "too_close_to_tell": 1}, "mean_difference": 2.03, "mean_absolute_difference_as_percent_of_the_mean_size": 2.9, "mean_absolute_difference_in_changes_between_members_as_percent_of_their_mean_size": 42.9}, "PBEsol against r²SCAN+rVV10": {"on_each_member's_sign": {"agree": 3, "disagree": 0}, "on_each_pair's_order": {"agree": 2, "disagree": 0, "too_close_to_tell": 1}, "mean_difference": -0.267, "mean_absolute_difference_as_percent_of_the_mean_size": 0.4, "mean_absolute_difference_in_changes_between_members_as_percent_of_their_mean_size": 14.3}, "LDA against r²SCAN+rVV10": {"on_each_member's_sign": {"agree": 3, "disagree": 0}, "on_each_pair's_order": {"agree": 2, "disagree": 0, "too_close_to_tell": 1}, "mean_difference": -1.13, "mean_absolute_difference_as_percent_of_the_mean_size": 1.6, "mean_absolute_difference_in_changes_between_members_as_percent_of_their_mean_size": 14.3}}}]}